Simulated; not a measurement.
{"formula": "Sr5NpN5", "space_group": "C2", "property": "electric field gradients and quadrupole couplings", "method": {"name": "r²SCAN", "program": "dft", "known_error": "In our tests on 74 crystals, none a known magnet or with a U, 83 quadrupole couplings lay typically 10% from the measured ones, but small ones can be far off, and in four salts with nearly degenerate d orbitals Fe's Mössbauer splittings were mostly 1.6 to 3 times too large."}, "notes": ["The gradients are for atoms at rest. Vzz is the tensor's principal value of largest size. A coupling is the size of eQVzz/h, for the isotope's tabulated quadrupole moment Q (Stone, IAEA, INDC(NDS)-0833, 2021). A site's number counts its element's sites in the structure's order.", "Spin–orbit coupling is left out, which can move the gradients at and beside Np. In our tests it moved some heavy elements' by next to nothing, and Bi's in Bi₂Se₃ by over half.", "The gradients are those of the magnetic state, whose order, uneven filling of the orbitals or slight distortion can give a site a gradient or an asymmetry that the structure's symmetry forbids. Where it makes a site's atoms differ, the largest is given. An NQR line leaves out the hyperfine field of that order, which would split it.", "The remaining notes are on the crystal's structure and ground state.", "A partly filled 5f shell has several states in r²SCAN, and a calculation can end in one that is up to 0.1 eV per atom above the lowest, with another gap and another ranking of the magnetic orders.", "The ground state's moments on neptunium are the spins alone, without the orbital moments that spin–orbit coupling brings. The real moments on neptunium, and their order, may be quite different, or they may vanish.", "r²SCAN puts the filled 5f levels of neptunium too high and the empty ones too low, so the real gap may be much wider than r²SCAN's.", "r²SCAN can choose the wrong magnetic order, or give one to a crystal that really has none."], "structure": {"cell": {"a": 11.64, "b": 5.275, "c": 7.319, "beta": 108.68}, "sites": [["Sr", "2a", 0, 0, 0], ["Sr", "4c", 0.1695, 0.5015, 0.3458], ["Sr", "4c", 0.1756, 0.5037, 0.8125], ["Np", "2b", 0, 0.9873, 0.5], ["N", "2b", 0, 0.5672, 0.5], ["N", "4c", 0.1411, 0.0052, 0.782], ["N", "4c", 0.137, 0.0025, 0.358]], "relaxed_in": "r²SCAN", "starting_structure": "a calculated one from the Alexandria database"}, "values": {"sites": {"Sr1": {"Vzz_1e21_V_per_m2": 20.7, "asymmetry": 0.8, "isotope": "87Sr", "quadrupole_coupling_size_MHz": 152, "highest_NQR_line_MHz": 24.0}, "Sr2": {"Vzz_1e21_V_per_m2": 10.7, "asymmetry": 0.67, "isotope": "87Sr", "quadrupole_coupling_size_MHz": 78.7, "highest_NQR_line_MHz": 12.6}, "Sr3": {"Vzz_1e21_V_per_m2": 10.5, "asymmetry": 0.54, "isotope": "87Sr", "quadrupole_coupling_size_MHz": 77.7, "highest_NQR_line_MHz": 12.6}, "Np": {"Vzz_1e21_V_per_m2": null}, "N1": {"Vzz_1e21_V_per_m2": 1.05, "asymmetry": 0.42, "Vzz_axis": "along b (towards a neighbouring Np)", "isotope": "14N", "quadrupole_coupling_size_MHz": 0.518, "highest_NQR_line_MHz": 0.444}, "N2": {"Vzz_1e21_V_per_m2": -1.68, "asymmetry": 0.59, "Vzz_axis": "at 89° to its shortest bond (to Np)", "isotope": "14N", "quadrupole_coupling_size_MHz": 0.83, "highest_NQR_line_MHz": 0.745}, "N3": {"Vzz_1e21_V_per_m2": -1.54, "asymmetry": 0.51, "Vzz_axis": "at 85° to its shortest bond (to Np)", "isotope": "14N", "quadrupole_coupling_size_MHz": 0.763, "highest_NQR_line_MHz": 0.67}}}, "ground_state": {"method": "r²SCAN", "program": "dft", "energy_above_hull_meV_per_atom": 40, "magnetic_order": "antiferromagnetic"}, "notes_on_the_results": {"notes": ["In 10²¹ V/m², Vzz comes out as +51.2 (asymmetry 0.07) at Np. That isn't given as a value, since the f shell may be partly filled, and this calculation can't be relied on for which of its orbitals are filled.", "By Löwdin's projections, N1's p orbital along the axis of Vzz holds 1.30 electrons, and the two across it 1.39 each on average; N2's p orbital along the axis of Vzz holds 1.42 electrons, and the two across it 1.33 each on average; N3's p orbital along the axis of Vzz holds 1.41 electrons, and the two across it 1.33 each on average. These counts move charge from anions to cations, so they compare only between sites with like neighbours, and to about 0.03 electron. In our tests an imbalance of under 0.2 electron followed the gradient poorly."]}, "run_times": {"this_property": ["r²SCAN single point with electric field gradients (22 atoms, 96 k-points, spin-polarised): 91 s on 16 vCPUs (Intel Xeon).", "r²SCAN single point (22 atoms, 96 k-points, spin-polarised): 2.5 min on 16 vCPUs (Intel Xeon).", "Together these used 64 vCPU-minutes."]}}